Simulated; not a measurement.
{"formula": "LaAgOS", "space_group": "Pcca", "property": "orbital make-up of the electronic states", "method": {"name": "r²SCAN, with Löwdin's projections of the states", "program": "our DFT code", "known_error": "In our tests on 61 crystals, our DFT code and VASP agreed within 0.05 eV on a centre and 1 point on a share nine times in ten, but another choice of orbitals often changes a share by 10 to 60% of itself, and typically moves a centre by 0.1 eV, or by 0.3 for an early metal's d and 0.7 for a metal's p."}, "notes": ["Our DFT code projects the states on free atoms' orbitals, made orthogonal by Löwdin's method, and our own script averages over energy, so counts and shares are approximate.", "A shell's centre is the mean energy of the middle 80% of its filled states, over all its element's atoms, and its marks are the means around their 10% and 90% points. Its count includes its share of the bonds, so a formally empty shell has one too.", "What a shell has below the lowest energy that is counted, as in the 2s bands of N, O and F, is left out, so its count can be short.", "Energies are from the valence-band top, and states are counted down to −12 eV. A shell may have gaps between its marks, so its centre is a mean and needn't be a level. Weight in a distant band can pull a mark far out, and the centre too.", "The shares of the highest filled and the lowest empty state are means over any states that are degenerate with them. Those within 0.3 eV can differ, since a flatter band nearby can outweigh that state.", "The d shell of La is wide enough to take in part of the neighbours' states, so its weight in the filled states can be too high.", "The f shell of La is empty in the free atom, so its count is mixed in from other states, and its weight in the filled states depends much on the projection.", "r²SCAN puts the empty f levels of La too low, so their share of the lowest empty states can be too high.", "The remaining notes are on the crystal's structure and ground state.", "r²SCAN puts Cu's and Ag's filled d levels too high, so such a compound's gap is typically 0.6 to 1.1 eV too narrow, and can close."], "caution": "Some of these results are doubtful; see the notes after them.", "values": {"filled_shells": {"Ag 4d": {"electrons_per_atom": 9.8, "centre_eV": -3.58, "lower_mark_eV": -4.7, "upper_mark_eV": -1.9}, "La 5d": {"electrons_per_atom": 1.3, "centre_eV": -2.85, "lower_mark_eV": -4.8, "upper_mark_eV": -1.4}, "La 4f": {"electrons_per_atom": 0.2, "centre_eV": -1.96, "lower_mark_eV": -3.1, "upper_mark_eV": -0.7}, "O 2p": {"electrons_per_atom": 4.7, "centre_eV": -2.42, "lower_mark_eV": -3.2, "upper_mark_eV": -1.4}, "S 3p": {"electrons_per_atom": 4.8, "centre_eV": -2.03, "lower_mark_eV": -4.5, "upper_mark_eV": -0.4}}, "shares_within_0.3_eV_of_the_valence_band_top_percent": {"S 3p": 55, "Ag 4d": 27, "O 2p": 7, "La 5d": 2, "La 4f": 1, "the rest": 7}, "shares_within_0.3_eV_of_the_conduction_band_bottom_percent": {"La 5d": 26, "S 3p": 14, "La 4f": 8, "Ag 4d": 4, "O 2p": 3, "the rest": 45}, "shares_of_the_highest_filled_state_percent": {"S 3p": 55, "Ag 4d": 27, "O 2p": 10, "La 5d": 2, "La 4f": 1, "the rest": 5}, "shares_of_the_lowest_empty_state_percent": {"La 5d": 34, "S 3p": 11, "O 2p": 5, "La 4f": 4, "Ag 4d": 3, "the rest": 42}}, "structure": {"cell": {"a": 5.706, "b": 9.423, "c": 5.753}, "sites": [["Ag", "4d", 0.25, 0, 0.141], ["La", "4c", 0, 0.3684, 0.25], ["O", "4e", 0.25, 0.5, 0.0009], ["S", "4c", 0, 0.7978, 0.25]], "relaxed_in": "r²SCAN", "starting_structure": "a calculated one from the Open Quantum Materials Database"}, "ground_state": {"method": "r²SCAN", "program": "our DFT code", "energy_above_hull_meV_per_atom": 0, "magnetic_order": "none"}, "notes_on_the_results": {"notes": ["The rest of the states lies in shells that aren't named, such as most elements' outer s, or in no orbital, as between the atoms. At the conduction-band bottom it is so large that the named shells are a poor description. Most metals' empty p shells aren't projected on, so their neighbours' counts and shares take in part of that weight.", "The remaining notes are on the crystal's structure and ground state.", "The crystal's relaxation began in space group P2_1 with 16 atoms in the primitive cell, and ended within 0.03 Å of the higher symmetry of space group Pcca."]}, "run_times": {"this_property": ["Our DFT code, r²SCAN single point with density of states (16 atoms, 75 k-points, 600-point k-mesh for the density of states): 61 s on 16 vCPUs (Intel Xeon)."]}}